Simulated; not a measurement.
{"formula": "Cd5Te4S", "space_group": "R3m", "property": "piezoelectric response", "method": {"name": "r²SCAN+rVV10, from the Berry phases and stresses of strained cells, the Born charges and the vibrations at Γ, at 0 K, with the response to a field in r²SCAN", "program": "dft", "known_error": "In our tests of r²SCAN on three crystals like wurtzite, d₃₃ was 2 to 20% from the measured one, and a soft crystal's coefficients, or those whose electrons' and atoms' parts largely cancel, can be much further off."}, "notes": ["The coefficients are the independent ones of one domain, in Voigt's notation, with x along a and y in the plane of a and b. e is for a held strain, and d for a free crystal.", "The values leave out spin–orbit coupling.", "The remaining notes are on the crystal's structure and ground state.", "Without spin–orbit coupling, a narrow gap in r²SCAN+rVV10 of a compound of Sb, Te, Hg or Tl can be too wide as well as too narrow.", "With spin–orbit coupling a gap in r²SCAN+rVV10 is usually too narrow, so it needn't be nearer the real one than the gap without."], "caution": "Some of these results are doubtful; see the notes after them.", "structure": {"cell": {"a": 4.513, "c": 55.361}, "sites": [["Cd", "3a", 0, 0, 0], ["Cd", "3a", 0, 0, 0.1949], ["Cd", "3a", 0, 0, 0.3898], ["Cd", "3a", 0, 0, 0.5974], ["Cd", "3a", 0, 0, 0.7923], ["Te", "3a", 0, 0, 0.1441], ["Te", "3a", 0, 0, 0.5466], ["Te", "3a", 0, 0, 0.7416], ["Te", "3a", 0, 0, 0.949], ["S", "3a", 0, 0, 0.3441]], "relaxed_in": "r²SCAN+rVV10", "starting_structure": "a calculated one from the Materials Project"}, "values": {"largest_longitudinal_e_C_per_m2": 0.2, "largest_longitudinal_d_pC_per_N": 4.0, "largest_shear_d_pC_per_N": 5.9, "size_of_hydrostatic_d_pC_per_N": 0.9, "largest_longitudinal_g_mV_m_per_N": 42.9, "largest_thickness_coupling_k2_percent": 0.6, "largest_shear_thickness_coupling_k2_percent": 0.7, "largest_clamped_film_e31f_C_per_m2": 0.13, "largest_harvesting_figure_GPa": 0.2, "e_C_per_m2": {"e15": 0.06, "e22": 0.07, "e31": 0.03, "e33": -0.2}, "d_pC_per_N": {"d15": 4.1, "d22": 1.5, "d31": 1.5, "d33": -4.0}, "elastic_constants_GPa": {"C11": 67.2, "C12": 35.1, "C13": 32.1, "C33": 73.5, "C44": 11.7, "C14": -5.7}}, "ground_state": {"method": "r²SCAN+rVV10", "program": "dft", "energy_above_hull_meV_per_atom": 31, "magnetic_order": "none"}, "notes_on_the_results": {"notes": ["The longitudinal e is largest in size along c, at −0.20 C/m². Of that, +0.70 comes from the electrons with the atoms held, and −0.90 from the atoms' shifts, to which the vibration at 146 cm⁻¹ (53% Te and 47% Cd, by kinetic energy) gives −0.61.", "A plate's most nearly longitudinal thickness vibration has a coupling k² of up to 0.6%, with the plate's normal along c. Along it, the static permittivity with the cell held is 10.4, and the stiffness against stretching is 73 GPa. A shear thickness vibration's k² is up to 0.7%, with the normal along (x, y, z) = (0.00, 0.58, 0.81). Its motion is along (x, y, z) = (0.00, 0.82, −0.57), with an e of 0.12 C/m² in size and a stiffness at zero field of 20.1 GPa. The static permittivity along that normal is 10.5.", "In a film that its substrate holds in the plane, the transverse coefficient e₃₁,f, which is the charge on its faces for a stretch in the plane, is up to 0.13 C/m² in size, with the film's normal along (x, y, z) = (0.00, 0.94, 0.35). With that normal, e₃₁,f is −0.13 C/m² for a stretch along (x, y, z) = (0.00, −0.35, 0.94), against −0.10 for one across that. Of the −0.13, +0.68 comes from the electrons with the atoms held, and −0.81 from the atoms' shifts, to which the vibration at 146 cm⁻¹ (52% Cd and 47% Te, by kinetic energy) gives −0.45. The harvesting figure e₃₁,f²/ε is up to 0.2 GPa, with the normal along (x, y, z) = (0.00, 0.94, 0.35), where the film's relative permittivity is 10.7.", "In size, the largest longitudinal d is 4.0 pC/N, along c. The largest voltage coefficient g of a plate with electrodes on its faces, which is d over the free crystal's permittivity, both along its normal, is 42.9 mV m/N, along c. The largest shear coefficient of any cut is 5.9 pC/N in size, with the field along (x, y, z) = (0.00, 0.55, 0.84), and the shear in a plane that contains the field. The hydrostatic coefficient, which is the polarisation that an equal pressure on all sides gives, is 0.9 pC/N in size. For a field along the polar axis, in whichever sense gives the larger result, the least of the three principal strain coefficients is −1.5 pC/N.", "The electrons' and the atoms' parts largely cancel, so e and the figures that follow from it are rough."]}, "run_times": {"this_property": ["r²SCAN+rVV10 finite-difference Γ-point phonons with their ground state (10 atoms, 128 k-points): 2.3 min on 16 vCPUs (AMD EPYC).", "r²SCAN DFPT permittivity and Born charges with their ground state (10 atoms, 128 k-points, further k-points of its own for the field's response): 8.9 min on 4 vCPUs (Intel Xeon 6975P-C).", "r²SCAN+rVV10 single point with Berry-phase polarisation, 5 runs (10 atoms, 10×10×10 k-mesh): 2.5 to 7.0 min each on 16 vCPUs (AMD EPYC), summing to 24 min.", "Together these used 7.6 vCPU-hours."]}}